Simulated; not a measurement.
{"formula": "Ti2Rh6B", "space_group": "Fm-3m", "property": "phonon-limited electrical resistivity", "method": {"name": "Harmonic phonons and their coupling to the electrons by linear response in r²SCAN, without spin–orbit coupling, and then the Boltzmann equation, whose result our own script scales to the converged plasma energy", "program": "dft", "known_error": "In our tests it gave 0.35 to 1.6 times the measured resistivities of 37 compounds, and typically 0.85 times."}, "notes": ["The mesh of phonons stands for a supercell 11 Å wide. The electrons' smearing of 0.4 eV, with which the phonons were calculated, can hide a weak charge-density wave. For the sums over the Fermi surface, the phonons and their coupling were interpolated onto a much denser mesh.", "The wire is a square one along an edge of the cubic cell, whose walls scatter every electron diffusely. Wires in other directions may differ: in our two tests on cubic metals, they gave up to 7% more in NiAl, and about twice as much in ReO₃.", "The mean free path isn't scaled to the converged plasma energy, and its convergence with the mesh for the Fermi surface wasn't checked. With an eighth of the points on the mesh for the Fermi surface, the resistivity comes out within 1%, and the wire's differs by under 1%. The full mesh's density of states is within 3% of the converged one. The phonons' own mesh wasn't refined.", "In our tests on 20 superconductors, λ in r²SCAN was typically 1.5 times the value inferred from experiment."], "values": {"resistivity_300K_microohm_cm": 18, "resistivity_rise_300K_percent_per_K": 0.37, "resistivity_77K_microohm_cm": 2.5, "resistivity_of_8nm_wire_along_best_of_three_axes_300K_microohm_cm": 29, "current_weighted_mean_free_path_300K_nm": 7.1, "drude_lifetime_300K_fs": 13, "electronic_thermal_conductivity_by_wiedemann_franz_300K_W_per_m_K": 42, "plasma_energy_eV": 4.6, "root_mean_square_fermi_speed_1e6_m_per_s": 0.45, "states_of_both_spins_at_fermi_level_per_eV_per_atom": 0.54, "electron_phonon_coupling_lambda": 0.31, "transport_electron_phonon_coupling": 0.33, "phonon_energy_below_which_half_of_the_transport_coupling_lies_meV": 19, "phonon_energy_below_which_half_of_the_resistivity_at_77K_lies_meV": 18}, "structure": {"cell": {"a": 7.835}, "sites": [["Ti", "8c", 0.25, 0.25, 0.25], ["Rh", "24e", 0.2582, 0, 0], ["B", "4a", 0, 0, 0]], "relaxed_in": "r²SCAN", "starting_structure": "a calculated one from the Materials Project"}, "ground_state": {"method": "r²SCAN", "program": "dft", "energy_above_hull_meV_per_atom": 0, "magnetic_order": "none"}, "notes_on_the_results": {"notes": ["In μΩ cm, the resistivity is 1207 times the transport coupling, λ_tr, over the square of the plasma energy in eV, times 0.94 for how fully 300 K excites the phonons, and times 1.00 for the rest: the current favours the states that scatter least, and the bands change within kT of the Fermi level. The rise with temperature and the value at 77 K are by Ziman's formula, which at 77 K lay 10 to 80% above the full Boltzmann equation in our tests."]}, "run_times": {"this_property": ["r²SCAN single point, 2 runs (9 atoms): 5 s (4×4×4 k-mesh) and 9 s (9×9×9 k-mesh) on 4 vCPUs (AMD EPYC).", "r²SCAN relaxation (9 atoms, 7×7×7 k-mesh, 2 steps): 9 s on 4 vCPUs (AMD EPYC).", "r²SCAN DFPT electron–phonon coupling with its ground state, Boltzmann resistivity and Eliashberg equations (9 atoms, 6×6×6 k-mesh, 2×2×2 q-mesh, 16×16×16 fine k- and q-mesh): 11 min on 16 vCPUs (AMD EPYC).", "Together these used 2.9 vCPU-hours."]}}